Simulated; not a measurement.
{"material": "amorphous Si₃N₄", "defect": "Zn in place of Si", "method": "These results are calculated by density functional theory, in the hybrid HSE06 unless a key names another functional. The film is modelled by 6 periodic cells, with no surface, which were chosen from 32 for a low energy, a wide gap and few dangling bonds. First learned NEP potentials quenched them from the melt at about 20 K/ps and a chosen density, with springs against gas molecules, and the learned PET-MAD-S 1.6 annealed those. r²SCAN then aged each by keeping whichever of over 100 local disturbances lowered it, and r²SCAN+rVV10 relaxed it to zero stress. Plain r²SCAN then relaxed its atoms once more. Each site is a random Si atom of a cell. The film only relaxes about the defect, and isn't melted or annealed with it, so an impurity that was there during growth may be bonded otherwise. Our plane-wave PAW DFT code relaxed each charge at fixed volume and spin, first in r²SCAN (500 eV) from distorted starts and from the neighbouring charges' structures, and then in HSE06 (450 eV) from the best of those, at Γ. Spin–orbit coupling and zero-point motion are left out. Charged cells have Kumagai and Oba's correction, and vertical levels that of Gake et al., both in our own code, with the film's dielectric constants from perturbation theory in r²SCAN, at Γ in one to three of its cells.", "known_error": "In our tests, mostly on vacancies, H and main-group guests in oxides and nitrides, a site's thermodynamic level in HSE06 moved by 0.05 eV in VASP at the same structures (root mean square), by 0.2 in a cell four times as large, and by 0.2 with 60% more starts, which moved a mean of six sites by 0.1. Most hardly moved, and a few by 1 eV or more. Those starts moved HSE06's vertical levels by 0.4 eV, and formation energies in both HSE06 and r²SCAN by 0.2, apart from two sites in Si₃N₄. Where we compared them, HSE06's gaps of such cells lay from about 1.5 eV under measured ones (SiO₂ and AlN) to about 1 over (Nb₂O₅), so whether a level near an edge is in a real film's gap isn't settled.", "check_against_measurements": "We found no measured level of an identified defect in an amorphous nitride. In HSE06, eleven vertical levels in amorphous oxides were 0.9 eV from measured absorption, photoemission and detrapping energies (root mean square), which misses our bar of 0.6, though an absorption also has the attraction that these leave out. The error in a change was 1.2 eV, against 2.1 for predicting none. HSE06's thermodynamic levels in two silicate glasses failed against redox potentials in melts: under 80% of pairs were in order, and changes were worse than predicting none. A melt compensates each charge and these cells don't, and the errors follow the defect's charge, by about 1 eV for each unit.", "definitions": "A level is the Fermi level at which two relaxed charges are equal in energy, whatever barrier lies between them. A vertical level keeps the atoms of its first charge, and has no attraction between electron and hole. Each method's edges are its own highest filled and lowest empty levels of the same cell with nothing added. They can be tail states, and they and the film's own traps can lie on the miscoordinated atoms that a fast quench leaves. U is the level at which a charge gains an electron less that at which it loses one. It is given only at sites where every carrier is on or beside the defect, and the spin on the Zn changes in both steps with no bond between anions made or broken, so its mean needn't be the difference of the mean levels. A carrier counts as spread if under about half of it lies in a sphere of 15 atoms' volume. So small a cell can't hold a shallow, hydrogen-like state. A state with no unpaired electron is spin-restricted. Each method has its own state of each charge, which is the lowest that it found, except that one with a spread carrier has to be 0.7 eV lower to count, and one with a carrier trapped elsewhere 0.5 eV. Charges that weren't tried can be lower, as the film itself can trap further carriers. A bond is any contact within 0.45 Å of the covalent radii's sum that no third atom bridges at over 80°. Formation energies have the Fermi level at the method's own valence edge, and exchange atoms with hcp Zn and Si. They leave out what the glass itself gained, where undoing the defect shows a gain. If the Zn held all the change, its formal valence would be the charge plus 4. An atom's spin or share is that in its Voronoi cell.", "charges_tried": ["0", "−1", "−2"], "site": "6 of 6", "place_angstrom": [10.43, 7.3, 2.68], "bonds_of_the_Si_that_was_there_in_r2scan": "N at 1.62, N at 1.72, N at 1.75, N at 1.78 Å", "the_host_cells_atoms_by_number_of_bonds_in_r2scan": {"N": {"2": 1, "3": 60, "4": 3}, "Si": {"4": 46, "5": 2}}, "structure_before_relaxing_made_from_the_r2scan_host": {"lattice_angstrom": [[10.866, -0.088, 0.295], [-0.088, 10.494, 0.04], [0.295, 0.04, 10.724]], "positions_angstrom": {"N1": [0.56, 8.47, 8.02], "N2": [6.77, 1.31, 4.65], "N3": [5.46, 4.02, 6.15], "N4": [11.08, 0.32, 6.67], "N5": [6.6, 5.44, 7.87], "N6": [0.58, 2.93, 6.94], "N7": [1.44, 10.17, 0.39], "N8": [7.88, 6.0, 10.3], "N9": [8.5, 2.17, 2.71], "N10": [9.16, 0.1, 4.57], "N11": [7.4, 5.54, 5.11], "N12": [8.8, 4.0, 6.97], "N13": [10.14, 1.67, 0.5], "N14": [2.56, 9.46, 6.2], "N15": [0.53, 8.18, 5.36], "N16": [10.78, 8.97, 2.85], "N17": [2.85, 3.93, 5.92], "N18": [7.27, 5.29, 2.46], "N19": [3.77, 9.6, 8.88], "N20": [6.74, 8.08, 8.52], "N21": [9.9, 2.83, 4.82], "N22": [2.49, 5.02, 10.79], "N23": [3.82, 8.86, 0.98], "N24": [2.73, 0.16, 2.77], "N25": [8.17, 10.1, 2.03], "N26": [4.64, 6.51, 2.17], "N27": [5.17, 9.72, 3.69], "N28": [9.37, 2.07, 8.68], "N29": [5.74, 4.02, 1.01], "N30": [5.74, 1.39, 2.04], "N31": [5.2, 10.49, 7.02], "N32": [3.22, 2.82, 1.86], "N33": [2.08, 2.42, 10.16], "N34": [2.97, 1.57, 7.5], "N35": [4.16, 4.04, 8.75], "N36": [0.48, 3.46, 2.01], "N37": [10.99, 0.88, 2.86], "N38": [0.36, 0.39, 8.91], "N39": [8.87, 3.8, 0.54], "N40": [10.94, 6.4, 10.22], "N41": [3.0, 8.14, 3.52], "N42": [2.31, 6.0, 8.01], "N43": [2.71, 6.46, 5.18], "N44": [4.73, 4.79, 3.91], "N45": [5.19, 7.09, 4.96], "N46": [8.89, 6.88, 6.83], "N47": [2.33, 7.55, 10.11], "N48": [9.02, 7.32, 1.6], "N49": [9.65, 6.61, 4.09], "N50": [7.03, 9.1, 5.88], "N51": [7.68, 1.71, 10.8], "N52": [6.64, 2.66, 8.36], "N53": [9.05, 9.47, 7.54], "N54": [0.88, 6.53, 1.98], "N55": [0.31, 5.39, 5.89], "N56": [9.08, 8.6, 9.98], "N57": [6.46, 8.27, 0.68], "N58": [6.57, 10.36, 9.38], "N59": [4.82, 1.87, 10.21], "N60": [4.96, 6.52, 9.99], "N61": [7.26, 7.85, 3.43], "N62": [4.25, 1.96, 4.33], "N63": [1.7, 2.18, 4.42], "N64": [8.2, 1.24, 6.52], "Si65": [0.89, 9.34, 6.56], "Si66": [2.95, 9.13, 10.43], "Si67": [10.32, 6.74, 5.67], "Si68": [1.88, 3.47, 0.88], "Si69": [6.73, 0.32, 6.06], "Si70": [2.07, 5.41, 6.33], "Si71": [3.76, 9.37, 2.68], "Si72": [5.75, 5.49, 5.22], "Si73": [10.85, 1.45, 8.01], "Si74": [4.27, 3.53, 5.05], "Si75": [6.41, 1.53, 9.67], "Si76": [9.79, 2.87, 1.7], "Si77": [5.62, 3.99, 7.84], "Si78": [1.17, 6.35, 0.41], "Si79": [3.48, 2.45, 9.13], "Si80": [1.11, 10.22, 2.11], "Si81": [9.62, 10.22, 3.07], "Si82": [3.46, 5.54, 9.41], "Si83": [9.39, 6.96, 10.65], "Si84": [1.24, 7.14, 8.8], "Si85": [5.44, 9.52, 8.44], "Si86": [6.53, 6.42, 9.26], "Si87": [8.01, 6.3, 3.68], "Si88": [8.48, 1.75, 4.43], "Si89": [5.54, 5.07, 2.37], "Si90": [2.92, 1.78, 3.28], "Si91": [7.44, 4.7, 0.83], "Si92": [7.69, 8.43, 1.91], "Si93": [6.12, 8.46, 4.52], "Si94": [4.84, 7.47, 0.77], "Si95": [11.19, 2.34, 3.77], "Si96": [7.95, 5.44, 6.74], "Si97": [9.18, 2.37, 10.31], "Si98": [4.79, 2.54, 1.08], "Si99": [10.35, 3.78, 6.24], "Si100": [3.87, 6.66, 3.83], "Si101": [8.17, 2.56, 7.61], "Si102": [7.41, 8.99, 9.97], "Si103": [7.93, 8.29, 7.11], "Si104": [7.45, 1.14, 1.7], "Si105": [10.16, 9.35, 8.9], "Si106": [2.25, 8.09, 5.03], "Si107": [3.48, 10.44, 7.3], "Si108": [5.49, 0.96, 3.66], "Si109": [2.04, 2.47, 6.17], "Si110": [0.99, 1.05, 10.33], "Si111": [9.46, 0.06, 6.2], "Zn112": [10.43, 7.3, 2.68]}}, "gap_in_hse06_ev": 3.91, "gap_in_r2scan_ev": 3.02, "levels": [{"charges": "0/−1", "above_valence_edge_in_hse06_ev": 0.82, "below_conduction_edge_in_hse06_ev": 3.1, "above_valence_edge_in_r2scan_ev": 0.18, "notes_on_hse06": ["Here the spin changes on the atoms beside the Zn, and hardly on the Zn itself."]}, {"charges": "−1/−2", "above_valence_edge_in_hse06_ev": 1.07, "below_conduction_edge_in_hse06_ev": 2.84, "above_valence_edge_in_r2scan_ev": 0.77, "notes_on_hse06": ["Here the spin changes on the atoms beside the Zn, and hardly on the Zn itself."]}], "vertical_levels": [{"from_charge": "0", "to_charge": "−1", "above_valence_edge_in_hse06_ev": 1.22, "below_conduction_edge_in_hse06_ev": 2.69}, {"from_charge": "−1", "to_charge": "−2", "above_valence_edge_in_hse06_ev": 1.75, "below_conduction_edge_in_hse06_ev": 2.16}], "states_in_hse06": [{"charge": "0", "unpaired_electrons": 2, "carriers": "on or beside the defect", "lowest_of_the_charges_tried_at_fermi_levels": "below 0.82 eV", "formation_energy_in_r2scan_ev": 6.37, "bonds_of_the_added_Zn": "N at 1.87, N at 1.90, N at 1.90, N at 2.00 Å", "atoms_with_most_spin": [{"atom": "N54", "spin": 1.03, "from_the_added_atom_angstrom": 1.9, "bonds": "Si at 1.70, Zn at 1.90 Å"}, {"atom": "N16", "spin": 0.34, "from_the_added_atom_angstrom": 1.9, "bonds": "Si at 1.70, Si at 1.72, Zn at 1.87 Å"}, {"atom": "N37", "spin": 0.14, "from_the_added_atom_angstrom": 4.2, "bonds": "Si at 1.73, Si at 1.74, Si at 1.76 Å"}], "other_minima": [{"uncorrected_energy_over_this_in_hse06_ev": -0.16, "unpaired_electrons": 2, "carriers": "some trapped elsewhere in the film"}, {"uncorrected_energy_over_this_in_hse06_ev": 0.47, "unpaired_electrons": 0}], "unpaired_electrons_tried_in_either_method": [0, 2], "starts": {"HSE06": 4, "r²SCAN": 25}, "largest_force_ev_per_angstrom": 0.04, "relaxed_positions_of_atoms_that_moved_over_0.15_angstrom": {"N16": [10.88, 9.1, 2.77], "N49": [9.64, 6.32, 4.22], "N54": [1.25, 6.41, 2.12], "Zn112": [10.52, 7.27, 2.83]}}, {"charge": "−1", "unpaired_electrons": 1, "carriers": "on or beside the defect", "lowest_of_the_charges_tried_at_fermi_levels": "above 0.82 eV and below 1.07 eV", "formation_energy_in_r2scan_ev": 6.55, "correction_included_in_hse06_ev": 0.13, "bonds_of_the_added_Zn": "N at 1.90, N at 1.93, N at 1.96, N at 2.04 Å", "atoms_with_most_spin": [{"atom": "N16", "spin": 0.46, "from_the_added_atom_angstrom": 1.9, "bonds": "Si at 1.72, Si at 1.72, Zn at 1.93 Å"}, {"atom": "N37", "spin": 0.19, "from_the_added_atom_angstrom": 4.3, "bonds": "Si at 1.73, Si at 1.74, Si at 1.75 Å"}, {"atom": "N48", "spin": 0.16, "from_the_added_atom_angstrom": 2.0, "bonds": "Si at 1.68, Si at 1.72, Zn at 2.04 Å"}], "other_minima": [{"uncorrected_energy_over_this_in_hse06_ev": -0.25, "unpaired_electrons": 1, "carriers": "some trapped elsewhere in the film"}], "unpaired_electrons_tried_in_either_method": [1], "starts": {"HSE06": 3, "r²SCAN": 11}, "largest_force_ev_per_angstrom": 0.036, "relaxed_positions_of_atoms_that_moved_over_0.15_angstrom": {"N24": [2.79, 0.27, 2.67], "N26": [4.39, 6.45, 2.1], "N40": [11.02, 6.45, 10.4], "N41": [2.81, 8.32, 3.46], "N43": [2.56, 6.4, 4.88], "N45": [5.14, 7.23, 5.42], "N49": [9.58, 6.35, 4.24], "N54": [1.46, 6.41, 2.11], "Si72": [5.58, 5.63, 5.24], "Si78": [1.33, 6.36, 0.46], "Si93": [6.03, 8.4, 4.65], "Si100": [2.86, 6.65, 3.09], "Zn112": [10.61, 7.14, 2.85]}}, {"charge": "−2", "unpaired_electrons": 0, "lowest_of_the_charges_tried_at_fermi_levels": "above 1.07 eV", "formation_energy_in_r2scan_ev": 7.32, "correction_included_in_hse06_ev": 0.64, "bonds_of_the_added_Zn": "N at 1.90, N at 1.93, N at 1.99, N at 2.06 Å", "unpaired_electrons_tried_in_either_method": [0], "starts": {"HSE06": 1, "r²SCAN": 7}, "largest_force_ev_per_angstrom": 0.014, "relaxed_positions_of_atoms_that_moved_over_0.15_angstrom": {"N16": [10.89, 9.06, 2.81], "N26": [4.4, 6.46, 2.1], "N40": [11.01, 6.45, 10.42], "N41": [2.85, 8.31, 3.49], "N43": [2.56, 6.4, 4.9], "N45": [5.15, 7.23, 5.43], "N49": [9.59, 6.36, 4.23], "N54": [1.49, 6.4, 2.12], "Si72": [5.59, 5.63, 5.23], "Si78": [1.34, 6.36, 0.48], "Si93": [6.03, 8.4, 4.65], "Si100": [2.86, 6.65, 3.09], "Zn112": [10.62, 7.18, 2.83]}}]}